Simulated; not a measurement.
{"formula": "Ti4GeSb2", "space_group": "I4/mcm", "property": "magnetic moments under pressure", "method": {"name": "r²SCAN, from cells of slightly less and more volume with the shape and atoms relaxed, at 0 K", "program": "dft", "known_error": "In our tests of r²SCAN on three strongly magnetic metals, the net moment's fall with pressure was within 12% of the measured one in two of them, but three times too small in YFe₂, and in 29 crystals whose d ln m/d ln V was 1 or more, another meta-GGA found no magnetic order in half, and typically differed by a factor of two in the rest."}, "notes": ["The values leave out spin–orbit coupling."], "caution": "The crystal's structure or ground state is in some doubt; see the notes after the results.", "structure": {"cell": {"a": 10.334, "c": 4.987}, "sites": [["Ti", "16k", 0.0833, 0.2097, 0], ["Ge", "4a", 0, 0, 0.25], ["Sb", "8h", 0.1462, 0.6462, 0]], "relaxed_in": "r²SCAN", "starting_structure": "a calculated one, made by putting other elements into a structure from the Materials Project or the Crystallography Open Database and relaxing it with the learned potential PET-OMat"}, "values": {"log_moment_slope_with_log_volume": 5.88, "hydrostatic_bulk_modulus_GPa": 91.0}, "ground_state": {"method": "r²SCAN", "program": "dft", "energy_above_hull_meV_per_atom": 39, "magnetic_order": "antiferromagnetic", "kind_of_order_is_decided_in_this_method": false}, "notes_on_the_results": {"notes": ["With 2% less and more volume (steps of 0.02 in ln V), and the shape and atoms relaxed, in the same magnetic order, the pressure changes by +1.89 and −1.75 GPa, which is a bulk modulus of 91.0 GPa. Each 1% of volume changes a by 0.35% and c by 0.30%.", "The integral of the spin density's size, which is 0.30 μB per atom, changes by −12.69% when squeezed and by +10.82% when stretched, so d ln m/d ln V is 5.88.", "The remaining notes are on the crystal's structure and ground state.", "The magnetic order is undecided, since the lowest states are too close to rank with confidence. DFT often gives a metal weak moments that the real one lacks, so this one's may not be real."]}, "run_times": {"this_property": ["r²SCAN relaxation in a fixed cell, 6 runs (14 atoms, 320 k-points, spin-polarised): from 59 s (2 steps) to 3.9 min (4 steps) on 16 vCPUs (Intel Xeon), summing to 14 min."]}}